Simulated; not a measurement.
{"formula": "Ag4ScF7", "space_group": "C2/m", "property": "spin–orbit splittings at the band edges", "method": {"name": "r²SCAN with spin–orbit coupling", "program": "dft", "known_error": "In our tests on 11 semiconductors with no atom heavier than tellurium, r²SCAN's split-off energies were typically 5% under the measured ones (in Carrier and Wei, arXiv:cond-mat/0403409), while its gaps are usually too narrow, and its spin splittings have had only one test against measurement (Sakano et al., arXiv:1205.3005)."}, "notes": ["The bands, and so the gap, were made self-consistent with spin–orbit coupling, with no atom moved.", "The crystal has an inversion, which with time reversal keeps every level twofold, so no band's spins are split.", "Coordinates of k are in the reciprocal axes of the conventional cell.", "The remaining notes are on the crystal's structure and ground state.", "r²SCAN puts Cu's and Ag's filled d levels too high, so such a compound's gap is typically 1 to 2 eV too narrow, and can close."], "caution": "The crystal's structure or ground state is in some doubt; see the notes after the results.", "structure": {"cell": {"a": 16.534, "b": 4.028, "c": 5.506, "beta": 103.06}, "sites": [["Ag", "4i", 0.2891, 0, 0.7801], ["Ag", "4i", 0.4099, 0, 0.4625], ["Sc", "2a", 0, 0, 0], ["F", "2b", 0, 0.5, 0], ["F", "4i", 0.0672, 0, 0.7418], ["F", "4i", 0.1047, 0, 0.2695], ["F", "4i", 0.2742, 0, 0.2295]], "relaxed_in": "r²SCAN", "starting_structure": "a calculated one from the Alexandria database"}, "values": {"r²SCAN_gap_without_the_coupling_eV": 1.31, "r²SCAN_gap_with_the_coupling_eV": 1.22, "valence_top_at": "near k = (0.02, 0.1, −0.5)", "conduction_bottom_at": "Γ", "valence_spin_splitting_meV": 0, "valence_spin_splitting_coefficient_α_eV_Å": 0, "conduction_spin_splitting_meV": 0, "conduction_spin_splitting_coefficient_α_eV_Å": 0}, "ground_state": {"method": "r²SCAN", "program": "dft", "energy_above_hull_meV_per_atom": 60, "magnetic_order": "none"}, "notes_on_the_results": {"notes": ["Without the coupling, neither edge is a threefold level that lies clear of the other bands, so no split-off energy is given.", "The remaining notes are on the crystal's structure and ground state.", "The crystal's relaxation moved far from the starting structure."]}, "run_times": {"this_property": ["r²SCAN+SOC single point with band energies (12 atoms, 48 k-points, with a search for the band edges over many further k-points): 19 s on 16 vCPUs (Intel Xeon)."]}}